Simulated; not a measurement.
{"formula": "LiIrF6", "space_group": "R-3", "property": "orbital make-up of the electronic states", "method": {"name": "r²SCAN, with Löwdin's projections of the states", "program": "our DFT code", "known_error": "In our tests on 61 crystals, our DFT code and VASP agreed within 0.05 eV on a centre and 1 point on a share nine times in ten, but another choice of orbitals often changes a share by 10 to 60% of itself, and typically moves a centre by 0.1 eV, or by 0.3 for an early metal's d and 0.7 for a metal's p."}, "notes": ["Our DFT code projects the states on free atoms' orbitals, made orthogonal by Löwdin's method, and our own script averages over energy, so counts and shares are approximate.", "A shell's centre is the mean energy of the middle 80% of its filled states, over all its element's atoms, and its marks are the means around their 10% and 90% points. Its count includes its share of the bonds, so a formally empty shell has one too.", "What a shell has below the lowest energy that is counted, as in the 2s bands of N, O and F, is left out, so its count can be short.", "Energies are from the valence-band top, and states are counted down to −12 eV. A shell may have gaps between its marks, so its centre is a mean and needn't be a level. Weight in a distant band can pull a mark far out, and the centre too.", "The shares of the highest filled and the lowest empty state are means over any states that are degenerate with them. Those within 0.3 eV can differ, since a flatter band nearby can outweigh that state.", "The rest of the states lies in shells that aren't named, such as most elements' outer s, or in no orbital, as between the atoms. Most metals' empty p shells aren't projected on, so their neighbours' counts and shares take in part of that weight.", "These states are calculated without spin–orbit coupling, which would split Ir 5d.", "The remaining notes are on the crystal's structure and ground state.", "The magnetic orders were compared without spin–orbit coupling, which is strong on Ir, and can change which is lowest.", "r²SCAN can choose the wrong magnetic order, or give one to a crystal that really has none."], "caution": "The crystal's structure or ground state is in some doubt; see the notes after the results.", "structure": {"cell": {"a": 4.995, "c": 13.638}, "sites": [["Li", "3a", 0, 0, 0], ["Ir", "3b", 0, 0, 0.5], ["F", "18f", 0.0133, 0.3753, 0.2477]], "relaxed_in": "r²SCAN", "starting_structure": "a measured one from the Crystallography Open Database"}, "values": {"filled_shells": {"Ir 5d": {"electrons_per_atom": 6.0, "centre_eV": -4.84, "lower_mark_eV": -7.7, "upper_mark_eV": -0.3}, "F 2p": {"electrons_per_atom": 5.5, "centre_eV": -4.35, "lower_mark_eV": -7.0, "upper_mark_eV": -2.6}}, "shares_within_0.3_eV_of_the_valence_band_top_percent": {"Ir 5d": 58, "F 2p": 41, "the rest": 1}, "shares_within_0.3_eV_of_the_conduction_band_bottom_percent": {"Ir 5d": 62, "F 2p": 37, "the rest": 1}, "shares_of_the_highest_filled_state_percent": {"Ir 5d": 57, "F 2p": 42, "the rest": 1}, "shares_of_the_lowest_empty_state_percent": {"Ir 5d": 64, "F 2p": 35, "the rest": 1}}, "ground_state": {"method": "r²SCAN", "program": "our DFT code", "energy_above_hull_meV_per_atom": 0, "magnetic_order": "antiferromagnetic"}, "notes_on_the_results": {"notes": ["The remaining notes are on the crystal's structure and ground state.", "In its magnetic order, a distortion strains the crystal by up to 1.0% and shifts atoms by up to 0.03 Å, which is averaged out in the structure that is given.", "Without a U, the gap in r²SCAN of a compound with moments on an open d shell can be several times too narrow.", "By the formula's charges, its Ir has four 5d electrons, and in an octahedron spin–orbit coupling usually leaves such an ion with no moment (J = 0). So the real crystal may well have no moments on Ir, and no order of them. In our tests K₂OsBr₆ and Ba₂YIrO₆ kept their moments even with the coupling, though both are really non-magnetic (Warzanowski et al., doi:10.1103/PhysRevB.108.125120, 2023; and Hammerath et al., arXiv:1707.06027, 2017)."]}, "run_times": {"this_property": ["Our DFT code, r²SCAN single point with density of states (32 atoms, 96 k-points, 539-point k-mesh for the density of states, spin-polarised): 2.2 min on 16 vCPUs (AMD EPYC)."]}}